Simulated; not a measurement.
{"formula": "CuF2", "space_group": "P2_1/c", "property": "relaxed structure and ground state", "method": {"name": "OFR2", "program": "VASP 6.6.1", "in_general": "The crystal is relaxed with density functional theory in VASP, a plane-wave PAW code, using OFR2, a meta-GGA functional that takes the density's Laplacian in place of the orbitals' kinetic energy, with spin. DFT starts from a learned potential's guess (PET-MAD or PET-OMat) where that lies near the starting structure, and from the starting structure too where the guess goes far. A few collinear magnetic orders are tried wherever a moment survives, and the relaxation keeps the starting symmetry unless such an order lowers it. All this is at 0 K, for perfectly ordered crystals, without zero-point energy, spin–orbit coupling, a Hubbard U or long-range dispersion forces. VASP gives the energies, forces and stresses, and our own optimiser moves the atoms and the cell, with the stress corrected for the finite cutoff. In our tests 14 of 17 magnets with up to four atoms gave a result, for 4 to 38 core-hours each, and most larger ones hadn't after three hours on 16 CPUs. Its stress missed its energy's slope by enough to move the volumes of elemental H, Mn and Fe by 4 to 5%, and its forces on Zr were noisy by up to 0.08 eV/Å. Two elements that it doesn't take here converged in it to energies that seem too low by over 0.1 eV per atom, and a compound could do the same.", "caveats": ["In our tests this functional took one or more elements, which it isn't run on, to energies that seem too low by over 0.1 eV per atom. A compound could do the same."]}, "caution": "Some of these results are doubtful; see the notes after them.", "structure": {"cell": {"a": 3.337, "b": 4.502, "c": 5.271, "beta": 120.47}, "sites": [["Cu", "2a", 0, 0, 0], ["F", "4e", 0.2469, 0.1982, 0.7897]], "relaxed_in": "OFR2", "starting_structure": "a measured one from the Crystallography Open Database", "before_relaxation": {"space_group": "P2_1/c", "cell": {"a": 3.309, "b": 4.569, "c": 5.362, "beta": 121.11}, "sites": [["Cu", "2a", 0, 0, 0], ["F", "4e", 0.2558, 0.2032, 0.7951]]}}, "values": {"volume_Å3_per_atom": 11.38, "density_g_per_cm3": 4.94, "formation_energy_eV_per_atom": -1.555, "band_gap_eV": 0.87, "least_direct_gap_eV": 0.95, "magnetic_order": "antiferromagnetic", "net_spin_moment_μB_per_formula_unit": 0.0, "largest_atomic_spin_moment_μB": 0.66}, "measured": ["Measured at an unlisted temperature: a = 3.309 Å, b = 4.569 Å, c = 5.362 Å and β = 121.11° (Fischer et al., Journal of Physics and Chemistry of Solids 35, 1683, 1974; COD 1533167). The relaxed volume is 1.7% smaller. In the measured cell, the relaxed fractional coordinates put every atom within 0.04 Å of its measured place."], "notes_on_the_results": {"notes": ["Relaxed CuF₂: space group P2_1/c, 6 atoms in the primitive cell, 11.38 Å³ per atom, 4.94 g/cm³", "Neighbours: Cu has 6 F (2 at 1.89, 2 at 1.91 and 2 at 2.35 Å) [CuF₆ octahedron, uneven bonds, angles 77 to 103°]. F has 3 Cu (1 at 1.89, 1 at 1.91 and 1 at 2.35 Å, the nearest two 132° apart). The shortest Cu–Cu distance is 3.34 Å.", "The strongest bonds, judged by their lengths, form a three-dimensional network, which would be layers without the Cu–F bonds of 2.35 Å or more.", "Formation energy: −1.555 eV per atom, from fcc Cu (space group Fm-3m) and F₂ molecules.", "Magnetism: antiferromagnetic, with no net moment. Spins are opposed in half of the Cu–Cu pairs at 3.34 Å and in all at 3.47 Å. The moments within atomic spheres, whose radii are about 0.4 of each atom's shortest bond and so grow with it, are Cu ±0.66 μB.", "This is the lowest state found from 12 collinear starts. On the structure relaxed from parallel spins, rougher runs with fewer k-points give the states these energies in meV per Cu, by the share of Cu–Cu pairs that are opposed: this order (half at 3.32 Å, all at 3.46 Å and none at 4.47 Å), −26; all at 3.32 Å, all at 3.46 Å and none at 4.47 Å, −25; none at 3.32 Å, all at 3.46 Å and none at 4.47 Å, −23; none at 3.32 Å, half at 3.46 Å and none at 4.47 Å, −22; parallel, 0. With each relaxed and with the full k-points, this state lies 32 meV per Cu below parallel spins. The list leaves out further states, from −10.5 up.", "By our own fit to the orders' energies, the couplings compete. So a non-collinear order, which this search leaves out, may be lower.", "This order shifts atoms by up to 0.01 Å, which is averaged out in the structure above.", "Band gap (OFR2): 0.87 eV, indirect. The least direct gap is 0.95 eV. That is in the zone of the magnetic cell, which is 4 times as large as the crystal's primitive cell and folds its bands."], "on_the_method": {"caveats": ["By our own fit to the orders' energies, the couplings compete. So a non-collinear order, which this search leaves out, may be lower."]}}, "run_times": {"this_calculation": ["VASP, OFR2 single point, 15 runs (light settings): from 40 s (6 atoms, 126 k-points) to 4.0 min (12 atoms, 72 k-points, spin-polarised) on 4 vCPUs, summing to 29 min.", "VASP, OFR2 single point, 6 runs (spin-polarised): from 87 s (12 atoms, 63 k-points, light settings) to 4.4 min (24 atoms, 36 k-points, light settings) on 16 vCPUs, summing to 15 min.", "The learned potential PET-OMat, finite-difference Hessian to precondition DFT's relaxation, 7 runs: from 10 s (6 atoms) to 16 s (24 atoms) on 4 vCPUs (AMD EPYC), summing to 89 s.", "VASP, OFR2 relaxation, 4 runs (6 atoms, spin-polarised): from 93 s (144 k-points, 3 steps) to 5.4 min (126 k-points, 6 steps) on 16 vCPUs, summing to 15 min.", "VASP, OFR2 relaxation, 3 runs (24 atoms, spin-polarised): from 6.2 min (40 k-points, 4 steps) to 13 min (80 k-points, 3 steps) on 32 vCPUs, summing to 28 min.", "VASP, OFR2 single point with band energies (24 atoms, 80 k-points, bands at 173 k-points, spin-polarised): 21 min on 32 vCPUs (AMD EPYC).", "Together these used 36 vCPU-hours."]}}